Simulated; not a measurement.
{"formula": "CaAg2", "space_group": "Imma", "property": "Bader charges", "method": {"name": "r²SCAN, with Bader's analysis of the density", "program": "our DFT code", "known_error": "In our tests on over 100 crystals, our DFT code's and VASP's mean charges of an element differed by 0.01 e in the median, and by about 0.3 e at most, in perchlorates, where our DFT code's match a calculation with all the electrons."}, "notes": ["A Bader charge is not an oxidation state: in a salt it's usually smaller, and in an alloy it also counts how the atoms share the space.", "Our own script averages the atoms' charges, and gives any maximum of the density on a bond between two like atoms of a non-metal or metalloid to those atoms.", "Electrons between the atoms, as in an electride, count as an atom's unless the density has a maximum there."], "caution": "The crystal's structure or ground state is in some doubt; see the notes after the results.", "values": {"mean_charges_e": {"Ca": 1.4, "Ag": -0.7}, "mean_basin_volumes_Å3": {"Ca": 15.1, "Ag": 27.0}}, "structure": {"cell": {"a": 4.697, "b": 7.239, "c": 8.12}, "sites": [["Ca", "4e", 0, 0.25, 0.0459], ["Ag", "8h", 0, 0.0508, 0.6627]], "relaxed_in": "r²SCAN", "starting_structure": "a calculated one from the Materials Project"}, "ground_state": {"method": "r²SCAN", "program": "our DFT code", "energy_above_hull_meV_per_atom": 0, "magnetic_order": "none"}, "notes_on_the_results": {"notes": ["The remaining notes are on the crystal's structure and ground state.", "Learned potentials relaxed some other structures of this formula and put them higher, and DFT didn't calculate them, so one may still be lower."]}, "run_times": {"this_property": ["Our DFT code, r²SCAN single point with Bader charges (6 atoms, 648 k-points): 10 s on 4 vCPUs (AMD EPYC)."]}}